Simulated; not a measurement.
{"formula": "LaZnSn", "space_group": "P6_3/mmc", "property": "orbital make-up of the electronic states", "method": {"name": "r²SCAN, with Löwdin's projections of the states", "program": "our DFT code", "known_error": "In our tests on 61 crystals, our DFT code and VASP agreed within 0.05 eV on a centre and 1 point on a share nine times in ten, but another choice of orbitals often changes a share by 10 to 60% of itself, and typically moves a centre by 0.1 eV, or by 0.3 for an early metal's d and 0.7 for a metal's p."}, "notes": ["Our DFT code projects the states on free atoms' orbitals, made orthogonal by Löwdin's method, and our own script averages over energy, so counts and shares are approximate.", "A shell's centre is the mean energy of the middle 80% of its filled states, over all its element's atoms, and its marks are the means around their 10% and 90% points. Its count includes its share of the bonds, so a formally empty shell has one too.", "In our tests against measurement (in arXiv:1505.05245 and arXiv:2007.11150), r²SCAN put the d states of Zn and Cd 1.6 to 3.2 eV too high.", "Energies are from the Fermi level, and states are counted down to −12 eV, or −17 for La 5d, Zn 3d, Sn 5s and Sn 5p. A shell may have gaps between its marks, so its centre is a mean and needn't be a level. Weight in a distant band can pull a mark far out, and the centre too.", "Densities of states are of both spins, and are converged to about 5%, except beside narrow peaks and in dips. Those at the Fermi level are averaged over about 0.1 eV, so beside a steep edge they take in its tail.", "The rest of the states lies in shells that aren't named, such as most elements' outer s, or in no orbital, as between the atoms. Most metals' empty p shells aren't projected on, so their neighbours' counts and shares take in part of that weight.", "The d shell of La is wide enough to take in part of the neighbours' states, so its weight in the filled states and at the Fermi level can be too high.", "The f shell of La is empty in the free atom, so its count is mixed in from other states, and its weight in the filled states and at the Fermi level depends much on the projection.", "These states are calculated without spin–orbit coupling, which would split Sn 5p.", "The remaining notes are on the crystal's structure and ground state.", "A crystal with this formula and space group has been made, but this one began from another, predicted structure, and needn't have the same arrangement of atoms."], "values": {"filled_shells": {"La 5d": {"electrons_per_atom": 2.3, "centre_eV": -1.73, "lower_mark_eV": -6.4, "upper_mark_eV": -0.1}, "La 4f": {"electrons_per_atom": 0.1, "centre_eV": -1.56, "lower_mark_eV": -4.9, "upper_mark_eV": -0.2}, "Zn 3d": {"electrons_per_atom": 9.9, "centre_eV": -7.53, "lower_mark_eV": -7.9, "upper_mark_eV": -7.2}, "Sn 5s": {"electrons_per_atom": 1.4, "centre_eV": -7.7, "lower_mark_eV": -8.9, "upper_mark_eV": -4.2}, "Sn 5p": {"electrons_per_atom": 3.4, "centre_eV": -2.24, "lower_mark_eV": -5.1, "upper_mark_eV": -1.0}}, "states_at_the_fermi_level_per_eV_per_atom": 0.65, "mean_states_per_eV_per_atom_in_ranges_from_the_fermi_level": {"−1.5 to 0 eV": 0.64, "−0.3 to 0 eV": 0.82, "0 to 0.3 eV": 0.53, "0 to 1.5 eV": 0.55}, "shares_at_the_fermi_level_percent": {"La 5d": 75, "Sn 5p": 6, "La 4f": 4, "Zn 3d": 1, "the rest": 14}, "states_at_the_fermi_level_per_eV_per_atom_of_its_element": {"La 5d": 1.48, "La 4f": 0.079, "Zn 3d": 0.012, "Sn 5s": 0.003, "Sn 5p": 0.13}}, "structure": {"cell": {"a": 4.504, "c": 9.016}, "sites": [["La", "2a", 0, 0, 0], ["Zn", "2c", "1/3", "2/3", 0.25], ["Sn", "2d", "1/3", "2/3", 0.75]], "relaxed_in": "r²SCAN", "starting_structure": "a calculated one from the Alexandria database"}, "ground_state": {"method": "r²SCAN", "program": "our DFT code", "energy_above_hull_meV_per_atom": 45, "magnetic_order": "none"}, "notes_on_the_results": {"notes": ["Within 1.5 eV of the Fermi level the density of states, per eV and atom and averaged over about 0.1 eV, is highest (1.47) at −1.20 eV. It stays above half of that from −1.48 to −1.07 eV. Within 1.5 eV of the Fermi level it is lowest (0.12) at −0.65 eV.", "The remaining notes are on the crystal's structure and ground state.", "The crystal lies 45 meV per atom above another structure of this formula, one from the Materials Project in space group P6_3/mmc too but with its atoms arranged differently."]}, "run_times": {"this_property": ["Our DFT code, r²SCAN single point with density of states (6 atoms, 324 k-points, 2,312-point k-mesh for the density of states): 69 s on 4 vCPUs (Intel Xeon)."]}}